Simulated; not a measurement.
{"formula": "YMgPt4", "space_group": "F-43m", "property": "electric field gradients and quadrupole couplings", "method": {"name": "r²SCAN", "program": "dft", "known_error": "These runs use's own PAW data, which differ from the ground state's."}, "notes": ["The gradients are for atoms at rest. Vzz is the tensor's principal value of largest size.", "Spin–orbit coupling is left out, which can move the gradients at and beside Pt. In our tests it moved some heavy elements' by next to nothing, and Bi's in Bi₂Se₃ by over half.", "We haven't compared a gradient at Pt with measurement, so the known error doesn't cover it."], "structure": {"cell": {"a": 7.544}, "sites": [["Y", "4a", 0, 0, 0], ["Mg", "4c", 0.25, 0.25, 0.25], ["Pt", "16e", 0.6243, 0.6243, 0.6243]], "relaxed_in": "r²SCAN", "starting_structure": "a calculated one from the Alexandria database"}, "values": {"sites": {"Y": {"Vzz_1e21_V_per_m2": 0.0}, "Mg": {"Vzz_1e21_V_per_m2": 0.0}, "Pt": {"Vzz_1e21_V_per_m2": -24.6, "asymmetry": 0.0, "Vzz_axis": "along ⟨111⟩"}}}, "ground_state": {"method": "r²SCAN", "program": "dft", "energy_above_hull_meV_per_atom": 39, "magnetic_order": "none"}, "notes_on_the_results": {"notes": ["Among the atoms of Pt, Vzz lies along 4 different directions.", "By Löwdin's projections in the DFT code, Pt's d orbitals hold 9.05 electrons, and dxy + dx²−y² − (dxz + dyz)/2 − dz² is +0.16, with z along the axis of Vzz. These counts move charge from anions to cations, so they compare only between sites with like neighbours, and to about 0.03 electron. A positive imbalance makes Vzz more positive, but uneven p orbitals, which aren't counted, often outweigh it.", "The gradient at Pt is what is left of large parts that cancel.", "The remaining notes are on the crystal's structure and ground state.", "Spin–orbit coupling takes the ground state's density of states at the Fermi level from 0.36 to 0.46 per eV per atom."]}, "run_times": {"this_property": ["r²SCAN single point with electric field gradients (6 atoms, 15×15×15 k-mesh): 55 s on 4 vCPUs (Intel Xeon).", "r²SCAN single point with electric field gradients on a coarser k-mesh as a check (6 atoms, 12×12×12 k-mesh): 32 s on 4 vCPUs (Intel Xeon).", "r²SCAN single point (6 atoms, 9×9×9 k-mesh): 9 s on 4 vCPUs (AMD EPYC).", "Together these used 6.4 vCPU-minutes."]}}